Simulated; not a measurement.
{"formula": "BaAu2Al2", "space_group": "I4/mmm", "property": "optical response and colour of a metal", "method": {"name": "r²SCAN", "program": "dft", "known_error": "In our tests on 21 metals, its reflectance near 633 nm missed the measured one by 4 percentage points in the median, but by 19 to 28 in copper, TiN and AuAl₂, and in an earlier test by 38 in VN."}, "notes": ["The spectrum is that of independent particles, without local fields or spin–orbit coupling. The free electrons' damping isn't calculated, but taken as 0.1 eV. The transitions between bands are smeared by 0.1 eV, and their lifetimes, which would smooth peaks and dips, are left out.", "A reflectance is a flat surface's at normal incidence, and the colour is that of its mirror reflection in daylight. They and ε are means over polarisations. The film is free-standing and has that mean ε, and the sunlight is AM1.5G. The sphere is far smaller than the wavelength, and a value for a range is a mean over photon energy.", "r²SCAN puts the filled d bands of Au too high, so any transitions from them begin too low, in a true metal by some tenths of an eV.", "The lowest plasmon is taken as the first energy at which ε₁ rises through zero with an ε₂ under 2, or under 5 if that zero is sharp. The strongest peak of energy loss can lie far higher. Over 8 eV ε₁ often grazes zero, so the plasmon can be many eV wide, and another zero could have counted. Its energy hasn't been tested against measurement."], "caution": "The crystal's structure or ground state is in some doubt; see the notes after the results.", "structure": {"cell": {"a": 4.701, "c": 10.627}, "sites": [["Ba", "2a", 0, 0, 0], ["Au", "4d", 0, 0.5, 0.25], ["Al", "4e", 0, 0, 0.3602]], "relaxed_in": "r²SCAN", "starting_structure": "a calculated one from the Open Quantum Materials Database"}, "values": {"unscreened_plasma_energy_of_free_electrons_eV": 5.45, "least_unscreened_plasma_energy_over_polarisations_eV": 4.79, "polarisation_of_plasmon_and_onset": "across c", "lowest_plasmon_eV": 9.36, "interband_onset_eV": null, "reflectance_percent": {"450 nm": 47, "550 nm": 69, "633 nm": 69, "650 nm": 69}, "permittivity_at_633_nm": {"ε1": -11, "ε2": 12}, "interband_ε2": {"0.5 eV": 51, "0.75 eV": 32, "1 eV": 40, "1.25 eV": 29, "1.5 eV": 18, "2 eV": 12, "3 eV": 5.9, "5 eV": 6.5}, "plasmonic_quality_−ε1/ε2_at_633_nm": 0.87, "colour_CIELAB": {"L*": 86, "a*": -5, "b*": 17, "C*": 17}, "sunlight_absorbed_by_an_opaque_piece_percent": 30, "daylight_through_a_10_nm_film_percent": 37, "width_of_hyperbolic_range_eV": 0.0, "absorption_of_a_small_sphere_in_water_um2_per_um3": {"400 to 700 nm": 29, "700 to 1350 nm": 4.3}, "mean_interband_ε2_from_800_to_2500_nm": 32}, "ground_state": {"method": "r²SCAN", "program": "dft", "energy_above_hull_meV_per_atom": 112, "magnetic_order": "none"}, "notes_on_the_results": {"notes": ["The free electrons' plasma energy is 5.45 eV (5.8 across c and 4.8 along c). The plasmon is given for light polarised across c, where the crystal conducts best. That polarisation's ε₁ first rises through zero at 4.56 eV, but with an ε₂ of 3.2 that is too damped to count as a plasmon. With such a loss a zero counts only if its width is under a fifth of its energy, and this one's width is 1.04 eV. The lowest zero that is sharp, or has little loss, is the plasmon at 9.36 eV. By axis, the lowest plasmons are: none under 8 eV (a zero at 4.56 eV is too damped) across c and 2.74 eV along c.", "Up to 8 eV, the mean ε₂ of the transitions between bands has a local peak of 6.4 at 5.0 eV. For light polarised across c, the ε₂ of the transitions between bands is already over 1 at 0.3 eV, the lowest energy that is looked at, so no onset is given. A clear window, in which it stays under 1 just above the plasmon, is looked for only where the plasmon lies under 5 eV.", "At 633 nm, depending on the polarisation, it reflects 66% across c and 74% along c, a contrast of 8 points.", "Between 0.5 and 5 eV, a small sphere of it in water absorbs with its most prominent peak at 3.88 eV, where its cross-section for each volume is 88 μm² per μm³ and ε is −2.9 + 3.7i for the polarisation that absorbs most. The sphere's plasmon needs ε₁ near −3.5 and a small ε₂.", "From 2.74 eV to 4.55 eV, ε₁ is negative for one polarisation and positive for another, and that is the widest of several such stretches. But to count as hyperbolic it has to be larger in size than ε₂ in both, and no such range is 0.05 eV wide. Within that stretch it comes nearest at 3.08 eV, where ε is −5.7 + 7.0i across c and 2.4 + 4.1i along c.", "The remaining notes are on the crystal's structure and ground state.", "Another structure of this formula, one built by analogy with a form of BaPt₂Ga₂, in space group C2/c, lies 112 meV per atom below the crystal."]}, "run_times": {"this_property": ["r²SCAN single point with independent-particle optics (5 atoms, 512 k-points, 68 bands, k·p interpolation between the k-points): 35 s on 4 vCPUs (AMD EPYC)."]}}